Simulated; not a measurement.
{"formula": "YbNbF7", "space_group": "P2_1/m", "property": "relaxed structure and formation energy", "method": {"name": "r²SCAN", "program": "dft", "known_error": "On oxides and halides in our tests, it missed measured formation enthalpies by 0.07 eV per atom and volumes by 1% on average. Its competing phases and elements may have used any of our builds. Put on one zero, their energies agreed within 0.13 meV per atom in nine of ten, but about one magnetic run in fifty ended in another state."}, "notes": ["A learned potential took the relaxation's first steps, and DFT finished it. No distortion of lower symmetry was looked for, except any that an order of spins or orbitals brings, so the crystal may be unstable against one.", "The values with spin–orbit coupling rest on a further run, with no atom moved and the spins started along c. All the others leave it out.", "The hull is built from a list of measured and predicted phases of these elements, in the same method. Most of those were relaxed by a learned potential and then loosely by DFT, which in a few left the potential's cell as it was.", "In our tests the cohesive energies of 22 transition metals missed by 0.4 eV per atom on average, and a compound carries its elements' errors in proportion.", "A label such as F1 counts that element's sites, in the structure's order.", "The formation energy is relative to fcc Yb, bcc Nb and F₂ molecules.", "r²SCAN binds trivalent Yb too weakly, by about 0.6 eV for each Yb atom beyond its usual error, and divalent YbCl₂ by 0.4, in our tests against measurement. It also puts Yb's filled 4f levels too high, which narrows the gap of a compound of divalent Yb or closes it.", "r²SCAN can give a metal moments that are too large, or that the real one lacks, and can choose the wrong order."], "caution": "Some of these results are doubtful; see the notes after them.", "values": {"formation_energy_eV_per_atom": -3.691, "energy_above_hull_meV_per_atom": 0, "cohesive_energy_eV_per_atom": 5.31, "band_gap_eV": 0.0, "states_at_fermi_level_per_eV_per_atom": 0.81, "unenhanced_sommerfeld_coefficient_mJ_per_K2_per_mol_of_atoms": 1.91, "density_g_per_cm3": 4.8, "volume_Å3_per_atom": 15.33, "magnetic_order": "antiferromagnetic", "kind_of_order_is_decided_in_this_method": true, "net_moment_μB_per_formula_unit": 0.0, "formation_energy_with_spin_orbit_eV_per_atom": -3.697, "band_gap_with_spin_orbit_eV": 0.0, "states_at_fermi_level_with_spin_orbit_per_eV_per_atom": 1.0, "dimensions_of_bonding": 3, "is_polar": false, "nearest_neighbours_Å": {"Nb–F": 1.9, "Yb–F": 2.15}, "neighbours": {"Yb": "8 F at 2.15 to 2.60 Å", "Nb": "6 F at 1.90 to 1.97 Å [NbF₆ octahedron]", "F1": "2 Yb at 2.15 Å (180° apart)", "F2, F3 and F4": "1 Nb at 1.90 to 1.96 Å and 1 Yb at 2.34 to 2.60 Å", "F5": "1 Nb at 1.97 Å and 1 Yb at 2.28 Å"}, "lowest_mixture_of_other_formulas": [{"formula": "YbF3", "space_group": "Pnma", "share_of_atoms": 0.444, "formation_energy_eV_per_atom": -4.123, "structure_is_from": "the Materials Project"}, {"formula": "NbF5", "space_group": "C2/m", "share_of_atoms": 0.4, "formation_energy_eV_per_atom": -3.339, "structure_is_from": "the Materials Project"}, {"formula": "Nb2F5", "space_group": "Im-3m", "share_of_atoms": 0.156, "formation_energy_eV_per_atom": -3.022, "structure_is_from": "the Materials Project"}], "energy_above_that_mixture_meV_per_atom": -53}, "structure": {"cell": {"a": 5.98, "b": 5.745, "c": 8.288, "beta": 104.25}, "sites": [["Yb", "2e", 0.1451, 0.25, 0.1898], ["Nb", "2e", 0.3205, 0.25, 0.7251], ["F", "2a", 0, 0, 0], ["F", "2e", 0.2769, 0.25, 0.4871], ["F", "2e", 0.3739, 0.25, 0.9611], ["F", "4f", 0.0865, 0.4959, 0.7011], ["F", "4f", 0.4413, 0.5091, 0.2588]], "relaxed_in": "r²SCAN", "before_relaxation": {"source": "a guess, made by putting other elements into another crystal's structure, and relaxing or resizing it with learned potentials", "space_group": "P2_1/m", "cell": {"a": 6, "b": 5.711, "c": 8.28, "beta": 104.36}, "sites": [["Yb", "2e", 0.1436, 0.25, 0.191], ["Nb", "2e", 0.3222, 0.25, 0.7274], ["F", "2a", 0, 0, 0], ["F", "2e", 0.2744, 0.25, 0.4854], ["F", "2e", 0.3754, 0.25, 0.967], ["F", "4f", 0.0867, 0.5029, 0.7037], ["F", "4f", 0.4339, 0.5074, 0.2595]]}}, "notes_on_the_results": {"notes": ["The states at the Fermi level are averaged over about 0.1 eV. Its bands overlap so little that this average may be what gives it most of them, so they and the Sommerfeld coefficient are only rough.", "Through its 8 F, Yb shares corners with 2 Yb and 6 Nb. Through its 6 F, Nb shares corners with 6 Yb.", "Learned potentials relaxed some other structures of this formula and put them higher, and DFT didn't calculate them, so one may still be lower.", "The relaxed crystal is itself among the listed phases, one built by analogy with a form of YSnF₇.", "Any gap is under 0.05 eV, as the valence and conduction bands touch or nearly do.", "Spin–orbit coupling's change in the states at the Fermi level is so large that it may come from a sharp peak in the density of states, and is then unreliable.", "With an open 4f shell on Yb, the crystal may really have a gap: in our tests r²SCAN left none in NaYbS₂, to which HSE06 gave 2.2 eV."]}, "run_times": {"relaxation_and_ground_state": ["The learned potential PET-MAD, first guess at the structure, which DFT may not use (18 atoms): 13 s on 4 vCPUs (Intel Xeon).", "r²SCAN single point, 2 runs (18 atoms): 24 s (72 k-points, light settings) and 64 s (36 k-points, spin-polarised) on 4 vCPUs (Intel Xeon).", "r²SCAN single point, 34 runs (spin-polarised): from 6 s (18 atoms, 72 k-points, light settings) to 89 s (36 atoms, 180 k-points) on 16 vCPUs, summing to 15 min.", "r²SCAN relaxation, 4 runs: from 22 s (18 atoms, 160 k-points, 6 steps) to 3.0 min (36 atoms, 80 k-points, spin-polarised, 6 steps) on 16 vCPUs, summing to 4.4 min.", "r²SCAN single point with band energies (36 atoms, 180 k-points, bands at 137 k-points, spin-polarised): 93 s on 16 vCPUs (AMD EPYC).", "r²SCAN single point with density of states (36 atoms, 36 k-points, 288-point k-mesh for the density of states, spin-polarised): 1.7 min on 16 vCPUs (Intel Xeon).", "r²SCAN+SOC single point with density of states (36 atoms, 36 k-points, 288-point k-mesh for the density of states): 8.5 min on 16 vCPUs (Intel Xeon).", "Together these used 8.3 vCPU-hours."]}}